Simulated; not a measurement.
{"formula": "Sr2TiO(PO4)2", "space_group": "Cc", "property": "relaxed structure and formation energy", "method": {"name": "r²SCAN", "program": "dft", "known_error": "On oxides and halides in our tests, it missed measured formation enthalpies by 0.07 eV per atom and volumes by 1% on average. Its competing phases and elements may have used any of our builds. Put on one zero, their energies agreed within 0.13 meV per atom in nine of ten, but about one magnetic run in fifty ended in another state."}, "notes": ["A learned potential took the relaxation's first steps, and DFT finished it. No distortion of lower symmetry was looked for, except any that an order of spins or orbitals brings, so the crystal may be unstable against one.", "The hull is built from a list of measured and predicted phases of these elements, in the same method. Most of those were relaxed by a learned potential and then loosely by DFT, which in a few left the potential's cell as it was.", "In our tests the cohesive energies of 22 transition metals missed by 0.4 eV per atom on average, and a compound carries its elements' errors in proportion.", "A label such as Sr1 counts that element's sites, in the structure's order.", "Our list of phases has no other structure of this formula, so none was compared.", "The relaxed crystal is itself among the listed phases, one from the Materials Project.", "In a wide-gap oxide of Ti, V, Nb, Ta, Mo or W, the gap in r²SCAN is typically 0 to 15% below the measured edge of absorption, by our tests."], "structure": {"cell": {"a": 7.376, "b": 15.866, "c": 6.767, "beta": 120.54}, "sites": [["Sr", "4a", -0.0018, 0.0444, -0.0021], ["Sr", "4a", 0, 0.3758, 0.5], ["Ti", "4a", 0.2342, 0.2474, 0.2357], ["P", "4a", -0.0007, 0.1626, 0.5003], ["P", "4a", -0.0006, 0.4236, 0.0001], ["O", "4a", 0.0017, 0.2075, 0.0037], ["O", "4a", 0.11, 0.1068, 0.7135], ["O", "4a", 0.1219, 0.3643, 0.214], ["O", "4a", 0.1563, 0.2224, 0.4769], ["O", "4a", 0.1628, 0.4769, 0.9858], ["O", "4a", 0.3371, 0.0233, 0.5168], ["O", "4a", 0.3433, 0.2771, 0.0221], ["O", "4a", 0.3774, 0.1349, 0.2853], ["O", "4a", 0.3889, 0.3935, 0.7876]], "relaxed_in": "r²SCAN", "before_relaxation": {"source": "a calculated one from the Materials Project", "space_group": "Cc", "cell": {"a": 7.44, "b": 16.012, "c": 6.854, "beta": 120.32}, "sites": [["Sr", "4a", 0, 0.0431, 0], ["Sr", "4a", 0.001, 0.376, 0.5006], ["Ti", "4a", 0.2315, 0.2469, 0.2323], ["P", "4a", 0.0001, 0.1629, 0.5005], ["P", "4a", 0, 0.4228, 0.0002], ["O", "4a", 0.0029, 0.2066, 0.0036], ["O", "4a", 0.1115, 0.1073, 0.7124], ["O", "4a", 0.1195, 0.3637, 0.2133], ["O", "4a", 0.1553, 0.2228, 0.4748], ["O", "4a", 0.1647, 0.4762, 0.9892], ["O", "4a", 0.3362, 0.0236, 0.5124], ["O", "4a", 0.345, 0.277, 0.0242], ["O", "4a", 0.3808, 0.1356, 0.2866], ["O", "4a", 0.3893, 0.393, 0.789]]}}, "values": {"formation_energy_eV_per_atom": -3.101, "energy_above_hull_meV_per_atom": 0, "cohesive_energy_eV_per_atom": 6.0, "band_gap_eV": 3.28, "gap_is_direct": true, "least_direct_gap_eV": 3.28, "density_g_per_cm3": 4.18, "volume_Å3_per_atom": 12.18, "magnetic_order": "none", "dimensions_of_bonding": 3, "is_polar": true, "nearest_neighbours_Å": {"P–O": 1.51, "Ti–O": 1.75, "Sr–O": 2.52}, "neighbours": {"Sr1": "11 O at 2.59 to 3.13 Å", "Sr2": "8 O at 2.52 to 2.73 Å [2 more O at 3.27 to 3.29 Å]", "Ti": "6 O (1 at 1.75, 3 at 2.01 and 2 at 2.03 Å) [TiO₆ octahedron, uneven bonds, angles 84 to 96°]", "P1 and P2": "4 O at 1.51 to 1.57 Å", "O1": "2 Ti at 1.75 and 2.01 Å (138° apart) and 1 Sr at 2.59 Å", "O2 and O9": "1 P at 1.53 Å and 3 Sr at 2.53 to 2.71 Å", "O3 and O8": "1 P at 1.57 Å, 1 Ti at 2.01 Å (P–O–Ti 130 to 133°) and 2 Sr (1 at 2.52 and 1 at 2.84 to 2.85 Å)", "O4 and O7": "1 P at 1.56 to 1.57 Å, 1 Ti at 2.03 Å (P–O–Ti 137 to 142°) and 1 Sr at 2.72 to 2.73 Å", "O5 and O6": "1 P at 1.51 to 1.52 Å and 3 Sr (2 at 2.65 to 2.66 and 1 at 3.09 to 3.13 Å)"}, "shortest_distances_of_other_pairs_Å": {"Sr–P": 3.18, "Ti–Ti": 3.52, "Sr–Ti": 3.63, "Sr–Sr": 3.66}, "lowest_mixture_of_other_formulas": [{"formula": "Sr3(PO4)2", "space_group": "R-3m", "share_of_atoms": 0.464, "formation_energy_eV_per_atom": -3.162, "structure_is_from": "the Materials Project"}, {"formula": "SrTi(PO4)2", "space_group": "C2/c", "share_of_atoms": 0.429, "formation_energy_eV_per_atom": -2.954, "structure_is_from": "the Materials Project"}, {"formula": "TiO2", "space_group": "I4_1/amd", "share_of_atoms": 0.107, "formation_energy_eV_per_atom": -3.326, "structure_is_from": "the Materials Project"}], "energy_above_that_mixture_meV_per_atom": -11}, "notes_on_the_results": {"notes": ["Through its 11 O, Sr1 shares faces with 4 Sr, edges with 2 Sr, 2 Ti and 3 P, and corners with 4 P. Through its 8 O, Sr2 shares faces with 2 Sr, edges with 2 Sr, 2 Ti and 2 P, and corners with 4 P. Through its 6 O, Ti shares edges with 4 Sr, and corners with 2 Ti (Ti–O–Ti 138°) and 4 P. Through its 4 O, P1 shares edges with 2 Sr, and corners with 4 Sr and 2 Ti. Through its 4 O, P2 shares edges with 3 Sr, and corners with 4 Sr and 2 Ti.", "The formation energy is relative to fcc Sr (ferromagnetic in r²SCAN, unlike the real metal; the moments lower that metal by about 8 meV per Sr atom), ω-Ti (lower in r²SCAN than its usual form), black P (measured enthalpies usually start from red P or else from white P, which lies higher) and O₂ molecules.", "The TiO₂ in the mixture lies 14 meV per atom below its usual form, which is in space group P4_2/mnm (COD 9001681).", "No moments survive from a start with parallel spins.", "The band gap is direct, at the zone-boundary point k = (0, 1, 0). Here k is in the reciprocal axes of the conventional cell."]}, "run_times": {"relaxation_and_ground_state": ["The learned potential PET-MAD, first guess at the structure, which DFT may not use (28 atoms): 20 s on 4 vCPUs (AMD EPYC).", "r²SCAN single point (28 atoms, 36 k-points, spin-polarised): 13 s on 16 vCPUs (AMD EPYC).", "r²SCAN relaxation, 2 runs (28 atoms): 22 s (36 k-points, 8 steps) and 23 s (120 k-points, 2 steps) on 16 vCPUs (AMD EPYC).", "r²SCAN single point with band energies, 2 runs (28 atoms, 36 k-points): 13 s (bands at 20 k-points) and 34 s (bands at 84 k-points) on 16 vCPUs (AMD EPYC).", "Together these used 29 vCPU-minutes."]}}